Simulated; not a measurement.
{"formula": "ScHfIrPd", "space_group": "F-43m", "property": "optical response and colour of a metal", "method": {"name": "r²SCAN", "program": "our DFT code", "known_error": "In our tests on 21 metals, its reflectance near 633 nm missed the measured one by 4 percentage points in the median, but by 19 to 28 in copper, TiN and AuAl₂, and in an earlier test by 38 in VN."}, "notes": ["The spectrum is that of independent particles, without local fields or spin–orbit coupling. The free electrons' damping isn't calculated, but taken as 0.1 eV. The transitions between bands are smeared by 0.1 eV, and their lifetimes, which would smooth peaks and dips, are left out.", "A reflectance is a flat surface's at normal incidence, and the colour is that of its mirror reflection in daylight. They and ε are means over polarisations. The film is free-standing and has that mean ε, and the sunlight is AM1.5G. The sphere is far smaller than the wavelength, and a value for a range is a mean over photon energy. The dip is the lowest clear local minimum from 390 to 750 nm, and its place is only rough.", "The lowest plasmon is taken as the first energy at which ε₁ rises through zero with an ε₂ under 2, or under 5 if that zero is sharp. The strongest peak of energy loss can lie far higher. Over 8 eV ε₁ often grazes zero, so the plasmon can be many eV wide, and another zero could have counted. Its energy hasn't been tested against measurement."], "values": {"unscreened_plasma_energy_of_free_electrons_eV": 4.99, "lowest_plasmon_eV": 12.71, "interband_onset_eV": null, "reflectance_percent": {"450 nm": 29, "550 nm": 41, "633 nm": 59, "650 nm": 61}, "permittivity_at_633_nm": {"ε1": -6.1, "ε2": 9.1}, "dip_in_reflectance": {"wavelength_nm": 470, "reflectance_percent": 28}, "interband_ε2": {"0.5 eV": 44, "0.75 eV": 45, "1 eV": 43, "1.25 eV": 22, "1.5 eV": 15, "2 eV": 8.3, "3 eV": 6.7, "5 eV": 14}, "plasmonic_quality_−ε1/ε2_at_633_nm": 0.67, "colour_CIELAB": {"L*": 71, "a*": 12, "b*": 18, "C*": 22}, "sunlight_absorbed_by_an_opaque_piece_percent": 42, "daylight_through_a_10_nm_film_percent": 50, "absorption_of_a_small_sphere_in_water_um2_per_um3": {"400 to 700 nm": 23, "700 to 1350 nm": 5.7}, "mean_interband_ε2_from_800_to_2500_nm": 34}, "structure": {"cell": {"a": 6.537}, "sites": [["Sc", "4a", 0, 0, 0], ["Hf", "4b", 0.5, 0.5, 0.5], ["Ir", "4c", 0.25, 0.25, 0.25], ["Pd", "4d", 0.75, 0.75, 0.75]], "relaxed_in": "r²SCAN", "starting_structure": "a calculated one from the Alexandria database"}, "ground_state": {"method": "r²SCAN", "program": "our DFT code", "energy_above_hull_meV_per_atom": 29, "magnetic_order": "none"}, "repeats": [{"of": "a metal's optical spectrum", "report": ["Where the record gives no value, any figure that this repeat has for it isn't a value either.", "Optical spectrum by independent particles, in VASP with r²SCAN, on the structure that r²SCAN relaxed in our DFT code, without local fields or spin–orbit coupling. It takes from our DFT code what the highest bands add to ε₁. The free electrons' damping isn't calculated, but taken as 0.1 eV. VASP smears the transitions by 0.14 eV, against 0.1 in our DFT code, so more of the lowest ones' absorption can show at 0.5 eV.", "The free electrons' plasma energy is 4.97 eV. The mean ε₁ first rises through zero at 2.35 eV, but with an ε₂ of 6.3 that is too damped to count as a plasmon. The lowest zero that is sharp, or has little loss, is the plasmon at 12.89 eV.", "The transitions between bands give a mean ε₂ of 45 at 0.5 eV, 41 at 1 eV, 8.6 at 2 eV, 6.8 at 3 eV and 14 at 5 eV. Up to 8 eV, it has a peak of 18 at 4.7 eV. It is already over 1 at 0.3 eV, the lowest energy that is looked at, so no onset is given. A clear window, in which it stays under 1 just above the plasmon, is looked for only where the plasmon lies under 5 eV.", "At 633 nm (1.96 eV) the mean ε is −6.0 + 9.3i, so that −ε₁/ε₂ is 0.64, and a flat surface reflects 58%, as a mean over polarisations.", "It reflects 29% at 450 nm, 41% at 550 nm and 61% at 650 nm, with a dip to 28% at 473 nm. In daylight that is a lightness L* of 71, with a* = 11 (red is positive and green negative) and b* = 19 (yellow is positive and blue negative), for a chroma of 22.", "An opaque piece absorbs 42% of sunlight (AM1.5G), and a free film 10 nm thick would pass 50% of daylight.", "A sphere of it in water, far smaller than the wavelength, has a cross-section for absorption, in μm² for each μm³, of 23 from 400 to 700 nm and 5.8 from 700 to 1350 nm, as means over photon energy. Between 0.5 and 5 eV its most prominent peak is at 2.24 eV, where it is 34 and ε is −1.7 + 6.7i. The sphere's plasmon needs ε₁ near −3.5 and a small ε₂.", "From 800 to 2500 nm the transitions between bands give a mean ε₂ of 33. Within that range their ε₂ is 45 at 0.5 eV, 45 at 0.75 eV, 41 at 1 eV, 22 at 1.25 eV and 16 at 1.5 eV.", "These values are from the mean of the spectra on several k-meshes, whose plasma energies are 4.9, 5.0 and 5.0 eV."]}], "notes_on_the_results": {"notes": ["The mean ε₁ first rises through zero at 2.36 eV, but with an ε₂ of 6.1 that is too damped to count as a plasmon. The lowest zero that is sharp, or has little loss, is the plasmon at 12.71 eV.", "Up to 8 eV, the mean ε₂ of the transitions between bands has a local peak of 19 at 4.7 eV. It is already over 1 at 0.3 eV, the lowest energy that is looked at, so no onset is given. A clear window, in which it stays under 1 just above the plasmon, is looked for only where the plasmon lies under 5 eV.", "Between 0.5 and 5 eV, a small sphere of it in water absorbs with its most prominent peak at 2.24 eV, where its cross-section for each volume is 34 μm² per μm³ and ε is −1.7 + 6.7i. The sphere's plasmon needs ε₁ near −3.5 and a small ε₂."]}, "run_times": {"this_property": ["Our DFT code, r²SCAN single point with independent-particle optics (4 atoms, 1,024 k-points, 80 bands, k·p interpolation between the k-points): 33 s on 4 vCPUs (AMD EPYC)."]}}